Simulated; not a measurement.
{"formula": "Zr3Co6Si5", "space_group": "Pmmn", "property": "relaxed structure and formation energy", "method": {"name": "r²SCAN", "program": "dft", "known_error": "On magnetic metals in our tests, it missed measured formation enthalpies by 0.08 eV per atom and volumes by 2% on average. Its competing phases and elements may have used any of our builds. Put on one zero, their energies agreed within 0.13 meV per atom in nine of ten, but about one magnetic run in fifty ended in another state."}, "notes": ["A learned potential took the relaxation's first steps, and DFT finished it. No distortion of lower symmetry was looked for, except any that an order of spins or orbitals brings, so the crystal may be unstable against one.", "The hull is built from a list of measured and predicted phases of these elements, in the same method. Most of those were relaxed by a learned potential and then loosely by DFT, which in a few left the potential's cell as it was.", "In our tests the cohesive energies of 22 transition metals missed by 0.4 eV per atom on average, and a compound carries its elements' errors in proportion.", "The states at the Fermi level are averaged over about 0.1 eV.", "A label such as Zr1 counts that element's sites, in the structure's order.", "The formation energy is relative to ω-Zr (lower in r²SCAN than its usual form), ferromagnetic fcc Co (lower in r²SCAN than its usual form) and diamond Si.", "Our list of phases has no other structure of this formula, so none was compared.", "r²SCAN puts the magnetic metals Cr, Fe and Co too low in energy beside many of their compounds, so one that has been made can seem unstable, most of all where that element is among its competing phases. In our tests, the formation energies of CoSb, Co₂P, Zr₂Co, HfCo₂, FeGe, FeSi and Cr₃Si lay about 0.1 to 0.2 eV per atom above measured ones, but those of Pt's alloys with Cr or Fe (CrPt₃, FePt, FePt₃ and Fe₃Pt) lay about as far below.", "r²SCAN can give a metal moments that are too large, or that the real one lacks, and can choose the wrong order."], "structure": {"origin_choice": 2, "cell": {"a": 3.799, "b": 11.479, "c": 8.504}, "sites": [["Zr", "2a", 0.25, 0.25, 0.2489], ["Zr", "4e", 0.25, 0.5604, 0.256], ["Co", "2b", 0.25, 0.75, 0.0728], ["Co", "2b", 0.25, 0.75, 0.4775], ["Co", "4e", 0.25, 0.087, 0.5095], ["Co", "4e", 0.25, 0.5651, 0.9156], ["Si", "2a", 0.25, 0.25, 0.6869], ["Si", "4e", 0.25, 0.1302, 0.9704], ["Si", "4e", 0.25, 0.5918, 0.6414]], "relaxed_in": "r²SCAN", "before_relaxation": {"source": "a calculated one from the Alexandria database", "space_group": "Pmmn", "origin_choice": 2, "cell": {"a": 3.792, "b": 11.597, "c": 8.538}, "sites": [["Zr", "2a", 0.25, 0.25, 0.2471], ["Zr", "4e", 0.25, 0.5577, 0.257], ["Co", "2b", 0.25, 0.75, 0.0967], ["Co", "2b", 0.25, 0.75, 0.4713], ["Co", "4e", 0.25, 0.0886, 0.5119], ["Co", "4e", 0.25, 0.5649, 0.9133], ["Si", "2a", 0.25, 0.25, 0.6919], ["Si", "4e", 0.25, 0.1297, 0.969], ["Si", "4e", 0.25, 0.5944, 0.6399]]}}, "values": {"formation_energy_eV_per_atom": -0.69, "energy_above_hull_meV_per_atom": 28, "cohesive_energy_eV_per_atom": 5.6, "band_gap_eV": 0.0, "states_at_fermi_level_per_eV_per_atom": 0.31, "unenhanced_sommerfeld_coefficient_mJ_per_K2_per_mol_of_atoms": 0.73, "density_g_per_cm3": 6.87, "volume_Å3_per_atom": 13.25, "magnetic_order": "ferrimagnetic", "kind_of_order_is_decided_in_this_method": true, "net_moment_μB_per_formula_unit": 2.89, "dimensions_of_bonding": 3, "is_polar": false, "nearest_neighbours_Å": {"Co–Si": 2.26, "Zr–Co": 2.68, "Zr–Si": 2.73}, "neighbours": {"Zr1": "6 Si (2 at 2.74 and 4 at 2.79 Å), 10 Co at 2.90 to 3.33 Å and 4 Zr (2 at 3.56 and 2 at 3.80 Å) [1 more Si at 3.72 Å]", "Zr2": "8 Co at 2.68 to 2.89 Å, 8 Si at 2.73 to 3.30 Å and 1 Zr at 3.56 Å", "Co1": "6 Si (4 at 2.37 and 2 at 2.79 Å), 2 Co at 2.51 Å and 2 Zr at 2.68 Å", "Co2 and Co3": "4 Si at 2.29 to 2.40 Å, 4 Co at 2.67 to 2.76 Å and 4 Zr at 2.74 to 3.00 Å", "Co4": "4 Si (2 at 2.26, 1 at 2.29 and 1 at 2.35 Å), 3 Co (1 at 2.51 and 2 at 2.81 Å) and 5 Zr (2 at 2.80, 1 at 2.89 and 2 at 3.17 Å)", "Si1": "6 Co (2 at 2.36, 2 at 2.40 and 2 at 2.79 Å), 2 Si at 2.78 Å and 4 Zr at 2.93 Å [distorted cuboctahedron]", "Si2": "5 Co (2 at 2.26, 1 at 2.29 and 2 at 2.37 Å), 3 Zr (1 at 2.74 and 2 at 2.82 Å) and 2 Si at 2.75 and 2.78 Å", "Si3": "5 Co (3 at 2.29, 1 at 2.34 and 1 at 2.35 Å) and 4 Zr (2 at 2.73 and 2 at 2.79 Å)"}, "lowest_mixture_of_other_formulas": [{"formula": "ZrCo2Si2", "space_group": "I4/mmm", "share_of_atoms": 0.675, "formation_energy_eV_per_atom": -0.744, "structure_is_from": "the Materials Project"}, {"formula": "Zr6Co16Si7", "space_group": "Fm-3m", "share_of_atoms": 0.23, "formation_energy_eV_per_atom": -0.599, "structure_is_from": "the Materials Project"}, {"formula": "ZrCoSi", "space_group": "Pnma", "share_of_atoms": 0.095, "formation_energy_eV_per_atom": -0.814, "structure_is_from": "the Materials Project"}], "energy_above_that_mixture_meV_per_atom": 28}, "run_times": {"relaxation_and_ground_state": ["The learned potential PET-OMat, first guess at the structure, which DFT may not use (28 atoms): 14 s on 4 vCPUs (AMD EPYC).", "r²SCAN single point (28 atoms, 24 k-points, spin-polarised): 4.3 min on 4 vCPUs (Intel Xeon).", "r²SCAN single point, 7 runs (28 atoms, 84 k-points, spin-polarised, light settings): 90 s to 8.2 min each on 16 vCPUs (Intel Xeon), summing to 36 min.", "r²SCAN relaxation, 3 runs: from 44 s (28 atoms, 120 k-points, 9 steps) to 4.8 min (56 atoms, 108 k-points, spin-polarised, 7 steps) on 16 vCPUs (Intel Xeon), summing to 6.8 min.", "r²SCAN single point (28 atoms, 84 k-points, light settings): 37 s on 4 vCPUs (Intel Xeon).", "r²SCAN single point, 58 runs: from 12 s (28 atoms, 80 k-points, spin-polarised, light settings) to 2.7 min (28 atoms, 84 k-points, spin-polarised, light settings) on 16 vCPUs, summing to 68 min.", "r²SCAN single point with band energies (28 atoms, 216 k-points, bands at 140 k-points, spin-polarised): 1.8 min on 16 vCPUs (Intel Xeon).", "Together these used 30 vCPU-hours."]}}